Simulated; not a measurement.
{"formula": "BaLaCo4As4", "space_group": "P4/mmm", "property": "altermagnetism and spin splitting", "method": {"name": "r²SCAN", "program": "dft", "known_error": "Its classing of a given order agreed with a second analysis for all 137 antiferromagnets in our tests, so it is as sure as the calculated order and structure."}, "notes": ["The remaining notes are on the crystal's structure and ground state.", "r²SCAN puts the magnetic metals Cr, Fe and Co too low in energy beside many of their compounds, so one that has been made can seem unstable, most of all where that element is among its competing phases.", "r²SCAN can give a metal moments that are too large, or that the real one lacks, and can choose the wrong order."], "caution": "The crystal's structure or ground state is in some doubt; see the notes after the results.", "values": {"is_altermagnet": false, "largest_spin_moment_within_a_sphere_μB": 0.99, "best_other_order_less_best_altermagnet_meV_per_magnetic_atom": -156}, "structure": {"cell": {"a": 4.05, "c": 11.341}, "sites": [["Ba", "1a", 0, 0, 0], ["La", "1d", 0.5, 0.5, 0.5], ["Co", "4i", 0, 0.5, 0.2693], ["As", "2g", 0, 0, 0.3682], ["As", "2h", 0.5, 0.5, 0.168]], "relaxed_in": "r²SCAN", "starting_structure": "a calculated one, made by putting other elements into a structure from the Materials Project or the Crystallography Open Database and relaxing it with the learned potential PET-OMat"}, "ground_state": {"method": "r²SCAN", "program": "dft", "energy_above_hull_meV_per_atom": 36, "magnetic_order": "antiferromagnetic", "kind_of_order_is_decided_in_this_method": false}, "notes_on_the_results": {"notes": ["In the calculated order, spins are parallel out to 5.96 Å, and opposed in all of the Co–Co pairs at 6.11 Å and in none at 6.40 Å. The real crystal's pattern can be another.", "It isn't an altermagnet, since a translation takes one spin's atoms to the other's, which makes the two spins' bands the same at every k-point. Of the orders that were searched, the best altermagnet lies 156 meV per Co higher. That compares the best order of each sort on the structure and k-points of the search's rougher runs, and so leaves out what each gains by relaxing.", "The remaining notes are on the crystal's structure and ground state.", "The magnetic order is undecided, since the lowest states are too close to rank with confidence."]}}